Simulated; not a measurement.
{"molecule": "CH3CF3", "what": "The cross section and rate for the ionisation of 1,1,1-trifluoroethane by electrons, with its polarisability, in the gas", "formula": "C2H3F3", "smiles": "CC(F)(F)F", "about": "Each species is calculated as one molecule in vacuum, in its lowest form found. Molecules are chosen to fill series, and some have never been made.", "series": ["The ions of fluoroethanes, in the gas", "The ions of the trifluoromethyl compounds CF3X, in the gas"], "method": {"structure": "The lowest form found of the neutral, a singlet, from starts that the learned potential OrbMol-v2 proposed. It was relaxed in ωB97X-D3(BJ), in PySCF.", "cross_section": "The binary-encounter-Bethe (BEB) model of Kim and Rudd (Phys. Rev. A 50, 3954), a formula with no fitted constant, on the binding and kinetic energies of Hartree–Fock orbitals from PySCF 2.15.1. Those are in def2-TZVP. The level with the largest share (98%) of the orbital that ωB97X-D3(BJ)'s ion lacks is moved to ωB97M-V's vertical ionisation energy, as is any that lies above that, and the others keep Hartree–Fock's energies, which are often too deep. The rates depend strongly on those levels, so they're rougher than the peak. It's the total over all the ions that a collision gives, but leaves out excitation followed by autoionisation. Orbitals of like energies are listed together.", "on_G₀W₀'s_levels": "The same sum, on ωB97X-D3(BJ)'s orbitals in that basis, with their binding energies from PySCF's G₀W₀ (density-fitted, by analytic continuation), and with no level moved. Each estimates a band of the photoelectron spectrum, without spin–orbit coupling, though beyond about 20 eV a real band often breaks up into satellites. Levels that DFT puts deeper than 40 eV only keep DFT's energies, and are marked so. A level's make-up is Löwdin's, in the free atoms' orbitals.", "dipole_and_polarisability": "ωB97M-V without its VV10 term, in PySCF, with all electrons in x2c-TZVPPall and diffuse functions. The polarisability is the electronic part alone, from the dipole in small static fields."}, "checks_against_measurements": ["On 13 measured peak cross sections of main-group molecules (etchants, CO2 and halides of Si, Ga, Ge and Sn), BEB on Hartree–Fock's levels is off by a mean of 1.54 Å² (20.6%), and it misses the limits that were set beforehand (20% in values, 50% in their differences, and 85% of those with the right sign). Its mean signed error is -9.8%, and its largest is 3.71 Å². Its differences between related molecules are 38% off, and 10 of the 11 that are clearly not zero have the right sign. On those 13, BEB on G₀W₀'s levels is off by 22.7%, and misses the limits too. On 7 more (alcohols, oxides of nitrogen and C2H2), which are too few to judge, the two are off by 12.5% and 20.6%, or 16.1% and 19.5% with a rough value for SiMe4.", "The rates, and the cross sections away from the peak, aren't checked.", "On 240 measured photoelectron bands up to 20 eV, of 50 small closed-shell molecules with no metal (matched in order), G₀W₀ is off by a mean of 0.24 eV (1.6%) and at most 1.0 eV, which passes the limit of 3% that was set beforehand. On 58 measured first bands of closed shells, many with heavy atoms, G₀W₀ is off by a mean of 0.15 eV (1.3%) and at most 0.5 eV, which passes the limit of 3% that was set beforehand. Radicals' aren't checked.", "On 16 measured polarisabilities (of hydrides, halides, three metallocenes and OsO4), ωB97M-V is off by a mean of 0.31 Å³ (3.6%), which passes the limit of 6% that was set beforehand, as do its trends. Its mean signed error is -2.2%, and its largest is 0.93 Å³. Its differences between related molecules are 11% off, and 23 of the 23 that are clearly not zero have the right sign."], "vertical_ionisation_energy_eV": {"ωB97M-V": 13.67, "PBE0-D3(BJ)": 13.47, "r²SCAN-D4": 13.12, "B2GP-PLYP-D3(BJ)": 13.82, "CCSD(T)": 14.02}, "Hartree–Fock_orbitals_[binding_eV,kinetic_eV,electrons]": [[15.4, 63.5, 2, "moved to the ionisation energy"], [16.0, 34.8, 4], [17.5, 94.4, 2], [17.9, 88.0, 4], [19.2, 82.9, 4], [21.1, 61.1, 2], [22.2, 73.9, 4], [25.1, 69.8, 2], [29.1, 48.7, 2], [44.2, 105.2, 4], [46.8, 91.2, 2], [306.4, 435.8, 2], [313.0, 436.5, 2], [716.5, 1013.3, 6]], "BEB_cross_section_Å²": {"15 eV": 0.0542, "20 eV": 0.718, "30 eV": 2.79, "50 eV": 5.26, "70 eV": 6.29, "100 eV": 6.75, "200 eV": 6.14, "500 eV": 4.02, "1000 eV": 2.55}, "its_peak": {"eV": 110, "Å²": 6.77}, "BEB_rate_coefficient_for_Maxwellian_electrons_m³_per_s": {"kT = 2 eV": {"value": 1.4e-17, "with_the_methods'_highest_and_lowest_ionisation_energies": [1.3e-17, 1.7e-17]}, "kT = 3 eV": {"value": 2.5e-16, "with_the_methods'_highest_and_lowest_ionisation_energies": [2.4e-16, 2.8e-16]}, "kT = 5 eV": {"value": 3.1e-15, "with_the_methods'_highest_and_lowest_ionisation_energies": [3e-15, 3.2e-15]}, "kT = 10 eV": {"value": 2.6e-14, "with_the_methods'_highest_and_lowest_ionisation_energies": [2.6e-14, 2.7e-14]}}, "on_G₀W₀'s_levels": {"G₀W₀_levels_[binding_eV,kinetic_eV,electrons,make-up]": [[14.1, 70.9, 2, "56% F 2p, 33% C 2p"], [15.1, 63.7, 4, "53% F 2p, 26% C 2p"], [15.2, 96.3, 2, "100% F 2p"], [16.1, 65.8, 4, "60% F 2p, 25% C 2p"], [16.9, 79.4, 4, "91% F 2p"], [19.0, 55.0, 2, "45% F 2p, 33% C 2p"], [20.3, 74.7, 4, "71% F 2p"], [22.7, 74.0, 2, "52% F 2p"], [25.8, 48.5, 2, "46% C 2s"], [38.5, 105.6, 4, "82% F 2s"], [40.9, 89.4, 2, "68% F 2s, 20% C 2s"], [280.3, 435.4, 2, "99% C 1s", "DFT's"], [286.4, 435.9, 2, "100% C 1s", "DFT's"], [674.6, 1012.8, 6, "100% F 1s", "DFT's"]], "BEB_cross_section_Å²": {"15 eV": 0.0307, "20 eV": 1.02, "30 eV": 3.43, "50 eV": 6.11, "70 eV": 7.21, "100 eV": 7.68, "200 eV": 6.92, "500 eV": 4.5, "1000 eV": 2.85}, "its_peak": {"eV": 108, "Å²": 7.69}, "BEB_rate_coefficient_for_Maxwellian_electrons_m³_per_s": {"kT = 2 eV": 1.9e-17, "kT = 3 eV": 3.4e-16, "kT = 5 eV": 4e-15, "kT = 10 eV": 3.2e-14}, "agreement": "Its first level, at 14.11 eV, is 3% above ωB97M-V's vertical ionisation energy. Its peak is 14% above that on Hartree–Fock's levels, and its rate at kT = 3 eV is 35% above theirs."}, "in_ωB97M-V": {"dipole_moment_D": 2.34, "mean_polarisability_Å³": 4.48}, "atoms_in_ωB97X-D3(BJ)_Å": "C 0.000 0.000 0.000; C 1.490 0.189 -0.075; F 2.143 -0.649 0.754; F 1.852 1.442 0.263; F 1.961 -0.037 -1.317; H -0.334 0.194 1.019; H -0.246 -1.024 -0.280; H -0.483 0.696 -0.685", "run_times": ["ωB97X-D3(BJ) relaxations of a neutral species, with its vibrations, and its single points in four functionals and with spin–orbit coupling, and its ions at that structure, its Hartree–Fock orbitals and its dipole in small fields, in PySCF (8 atoms): 337 s on 4 vCPUs (AMD EPYC).", "ωB97X-D3(BJ) single points of a neutral and its cation, with the neutral's Hartree–Fock orbitals and G0W0 levels, in PySCF (8 atoms): 40 s on 4 vCPUs (AMD EPYC)."]}